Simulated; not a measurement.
{"formula": "Y3Sc2Al3O12", "space_group": "Ia-3d", "property": "an insulator's quasiparticle gap, as photoemission measures it", "method": {"name": "G₀W₀, starting from the crystal as relaxed in r²SCAN", "program": "dft", "settings": {"start": "r²SCAN"}, "as_run": ["G₀W₀ from r²SCAN, by the DFT code, on the structure that r²SCAN relaxed in the DFT code, with the screening's full dependence on frequency and without spin–orbit coupling or phonons."], "by_quantity": ["band gap, least direct gap: G₀W₀ from r²SCAN"], "in_general": "One step of many-body perturbation theory corrects a starting functional's band edges for screened exchange and correlation. Excitons, phonons and spin–orbit coupling, which usually lower absorption edges, are left out. Started from r²SCAN it averaged 0.1 eV above 24 simple solids' measured gaps, and started from HSE06 0.3, scattering by 0.2. From r²SCAN, shallow filled d levels left gaps too narrow, by 1.4 eV in CuCl and 0.5 in ZnO, probably partly because our basis is incomplete. The DFT code calculates the quasiparticle levels. Our own scripts extrapolate them in plane waves and k-points, interpolate the corrections onto the crystal's denser bands, and for heavy atoms may estimate spin–orbit coupling from its effect in r²SCAN."}, "notes": ["G₀W₀ from r²SCAN, by the DFT code, on the structure that r²SCAN relaxed in the DFT code, with the screening's full dependence on frequency and without spin–orbit coupling or phonons."], "values": {"band_gap_by_G₀W₀_from_r²SCAN_in_eV": 7.04, "least_direct_gap_by_G₀W₀_from_r²SCAN_in_eV": 7.04, "excess_of_the_least_direct_gap_over_the_band_gap_by_G₀W₀_from_r²SCAN_in_eV": 0}, "structure": {"cell": {"a": 12.333}, "sites": [["Y", "24c", 0.125, 0, 0.25], ["Sc", "16a", 0, 0, 0], ["Al", "24d", 0.375, 0, 0.25], ["O", "96h", 0.0315, 0.0568, 0.6568]], "relaxed_in": "r²SCAN", "starting_structure": "a calculated one from the Materials Project"}, "notes_on_the_results": {"notes": ["Band gap by G₀W₀: 7.04 eV, direct, at Γ.", "In r²SCAN, G₀W₀'s two edge states lie 4.96 eV apart. With bare exact exchange in place of r²SCAN's exchange and correlation they would lie 15.2 eV apart, so screening takes back 8.2 eV. The quasiparticles' weights Z are 0.79 at the top and 0.84 at the bottom.", "Convergence: 8 k-points, with the screening and the empty bands cut off at 100 eV, give an unconverged 6.52 eV. Extrapolating the mesh, from 2 and 8 points, changes that by 0.00 eV. Extrapolating the basis, by runs with harder PAW files and cutoffs of up to 260 eV on a coarser mesh, and by a remainder that is fitted to higher cutoffs in small cells, changes it by +0.52 eV. The numerical error is about ±0.10 eV, mostly from the basis.", "Spin–orbit coupling changes r²SCAN's gap by under 0.02 eV."], "on_the_method": {"caveats": ["The numerical error is about ±0.10 eV, mostly from the basis."], "uncertainty_of_the_calculation": {"band gap": "0.1 eV"}}}, "run_times": {"this_calculation": ["G₀W₀@r²SCAN quasiparticle energies with their ground state, 3 runs (80 atoms): from 40 s (1 k-point, 2,402 bands, 100 eV screening cutoff) to 78 s (2 k-points, 2,402 bands, 100 eV screening cutoff) on 16 vCPUs (AMD EPYC), summing to 3.1 min.", "G₀W₀@r²SCAN quasiparticle energies with their ground state, 3 runs (80 atoms): from 2.1 min (1 k-point, 4,834 bands, 165 eV screening cutoff) to 10 min (1 k-point, 9,249 bands, 260 eV screening cutoff) on 60 vCPUs (AMD EPYC), summing to 15 min.", "r²SCAN+SOC single point with band energies (80 atoms, 3×3×3 k-mesh, with a search for the band edges over many further k-points): 1.9 min on 16 vCPUs (AMD EPYC).", "Together these used 16 vCPU-hours."]}}